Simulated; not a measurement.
{"formula": "Pt9Al2Sn", "space_group": "P4/mmm", "property": "electric field gradients and quadrupole couplings", "method": {"name": "r²SCAN", "program": "dft", "known_error": "These runs use's own PAW data, which differ from the ground state's."}, "notes": ["The gradients are for atoms at rest. Vzz is the tensor's principal value of largest size. A coupling is the size of eQVzz/h, for the isotope's tabulated quadrupole moment Q (Stone, IAEA, INDC(NDS)-0833, 2021). A site's number counts its element's sites in the structure's order.", "Spin–orbit coupling is left out, which can move the gradients at and beside Pt and Sn. In our tests it moved some heavy elements' by next to nothing, and Bi's in Bi₂Se₃ by over half."], "caution": "Some of these results are doubtful; see the notes after them.", "values": {"sites": {"Pt1": {"Vzz_1e21_V_per_m2": -16.7, "asymmetry": 0.0, "Vzz_axis": "along c"}, "Pt2": {"Vzz_1e21_V_per_m2": -10.3, "asymmetry": 0.13, "Vzz_axis": "at right angles to c"}, "Pt3": {"Vzz_1e21_V_per_m2": -10.1, "asymmetry": 0.0, "Vzz_axis": "along c"}, "Pt4": {"Vzz_1e21_V_per_m2": -13.6, "asymmetry": 0.13, "Vzz_axis": "at right angles to c"}, "Al": {"Vzz_1e21_V_per_m2": -0.22, "asymmetry": 0.0, "isotope": "27Al", "quadrupole_coupling_size_MHz": 0.789, "highest_NQR_line_MHz": 0.237}, "Sn": {"Vzz_1e21_V_per_m2": 4.13, "asymmetry": 0.0}}}, "structure": {"cell": {"a": 3.933, "c": 11.826}, "sites": [["Pt", "1a", 0, 0, 0], ["Pt", "2e", 0, 0.5, 0.5], ["Pt", "2g", 0, 0, 0.338], ["Pt", "4i", 0, 0.5, 0.1771], ["Al", "2h", 0.5, 0.5, 0.3382], ["Sn", "1c", 0.5, 0.5, 0]], "relaxed_in": "r²SCAN", "starting_structure": "a calculated one from the Alexandria database"}, "ground_state": {"method": "r²SCAN", "program": "dft", "energy_above_hull_meV_per_atom": 7, "magnetic_order": "none"}, "notes_on_the_results": {"notes": ["By Löwdin's projections in the DFT code, Pt1's d orbitals hold 9.07 electrons, and dxy + dx²−y² − (dxz + dyz)/2 − dz² is +0.01, with z along the axis of Vzz; Pt2's d orbitals hold 8.95 electrons, and dxy + dx²−y² − (dxz + dyz)/2 − dz² is +0.07, with z along the axis of Vzz; Pt4's d orbitals hold 9.00 electrons, and dxy + dx²−y² − (dxz + dyz)/2 − dz² is +0.05, with z along the axis of Vzz. These counts move charge from anions to cations, so they compare only between sites with like neighbours, and to about 0.03 electron. A positive imbalance makes Vzz more positive, but uneven p orbitals, which aren't counted, often outweigh it.", "The gradient at Pt1, Pt2, Pt3 and Pt4 is what is left of large parts that cancel.", "At Al and Sn, a coarser mesh of k-points may change the gradient by up to a quarter, or by 0.04 × 10²¹ V/m² where it is small.", "We haven't compared a gradient at Pt1, Pt2, Pt3 and Pt4 with measurement, so the known error doesn't cover it.", "The remaining notes are on the crystal's structure and ground state.", "Spin–orbit coupling takes the ground state's density of states at the Fermi level from 0.54 to 0.41 per eV per atom."]}, "run_times": {"this_property": ["r²SCAN single point with electric field gradients (12 atoms, 1,014 k-points): 97 s on 4 vCPUs (Intel Xeon).", "r²SCAN single point with electric field gradients on a coarser k-mesh as a check (12 atoms, 486 k-points): 22 s on 4 vCPUs (Intel Xeon).", "r²SCAN single point (12 atoms, 486 k-points): 46 s on 4 vCPUs (Intel Xeon).", "Together these used 11 vCPU-minutes."]}}